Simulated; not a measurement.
{"formula": "Cu3Si", "space_group": "P6_3/mmc", "property": "relaxed structure and formation energy", "method": {"name": "r²SCAN", "program": "dft", "known_error": "On alloys and other crystals with few anions or none in our tests, it missed measured formation enthalpies by 0.05 eV per atom and volumes by 1.5% on average. Its competing phases and elements may have used one too. Put on one zero, their energies agreed within 0.13 meV per atom in nine of ten, but about one magnetic run in fifty ended in another state."}, "notes": ["A learned potential took the relaxation's first steps, and DFT finished it. No distortion of lower symmetry was looked for, except any that an order of spins or orbitals brings, so the crystal may be unstable against one.", "The hull is built from a list of measured and predicted phases of these elements, in the same method. Most of those were relaxed by a learned potential and then loosely by DFT, which in a few left the potential's cell as it was.", "In our tests the cohesive energies of 22 transition metals missed by 0.4 eV per atom on average, and a compound carries its elements' errors in proportion.", "The states at the Fermi level are averaged over about 0.1 eV.", "A label such as Cu1 counts that element's sites, in the structure's order.", "The formation energy is relative to fcc Cu and diamond Si."], "values": {"formation_energy_eV_per_atom": -0.02, "energy_above_hull_meV_per_atom": 56, "cohesive_energy_eV_per_atom": 4.11, "band_gap_eV": 0.0, "states_at_fermi_level_per_eV_per_atom": 0.25, "unenhanced_sommerfeld_coefficient_mJ_per_K2_per_mol_of_atoms": 0.6, "density_g_per_cm3": 7.29, "volume_Å3_per_atom": 12.46, "magnetic_order": "none", "dimensions_of_bonding": 3, "is_polar": false, "nearest_neighbours_Å": {"Cu–Si": 2.31}, "neighbours": {"Cu1": "3 Si at 2.31 Å and 6 Cu at 2.61 Å", "Cu2": "4 Si (1 at 2.38 and 3 at 2.61 Å) and 7 Cu (1 at 2.44, 3 at 2.58 and 3 at 2.61 Å)", "Si": "11 Cu (3 at 2.31, 2 at 2.38 and 6 at 2.61 Å)"}, "shortest_distances_of_other_pairs_Å": {"Si–Si": 4.0}, "lowest_mixture_of_other_formulas": [{"formula": "Cu4Si", "space_group": "P2_13", "share_of_atoms": 0.938, "formation_energy_eV_per_atom": -0.081, "structure_is_from": "our own calculations"}, {"formula": "Si", "share_of_atoms": 0.062}], "energy_above_that_mixture_meV_per_atom": 56}, "measured": ["Measured on Cu3Si (phase not stated): formation enthalpy -13.6 kJ/mol.", "Measured on Cu3Si (phase not stated): formation enthalpy -13.6 kJ/mol, or -0.0352 eV/atom."], "structure": {"cell": {"a": 3.996, "c": 7.207}, "sites": [["Cu", "2b", 0, 0, 0.25], ["Cu", "4f", "1/3", "2/3", 0.5806], ["Si", "2c", "1/3", "2/3", 0.25]], "relaxed_in": "r²SCAN", "before_relaxation": {"source": "a calculated one from the Alexandria database", "space_group": "P6_3/mmc", "cell": {"a": 4.031, "c": 7.313}, "sites": [["Cu", "2b", 0, 0, 0.25], ["Cu", "4f", "1/3", "2/3", 0.5794], ["Si", "2c", "1/3", "2/3", 0.25]]}}, "notes_on_the_results": {"notes": ["Another structure of this formula, one built by analogy in space group Pmmn, lies 44 meV per atom below the crystal. That structure has a formation energy of −0.063 eV per atom and 11.6 Å³ per atom, and is listed with 8 atoms in its primitive cell. On its own mesh of k-points, that structure's gap is zero in r²SCAN.", "No lower state came from starting with parallel spins."]}, "run_times": {"relaxation_and_ground_state": ["The learned potential PET-MAD, first guess at the structure, which DFT may not use (8 atoms): 15 s on 4 vCPUs (AMD EPYC).", "r²SCAN single point, 5 runs (8 atoms): from 7 s (405 k-points, light settings) to 17 s (405 k-points, spin-polarised, light settings) on 4 vCPUs (AMD EPYC), summing to 54 s.", "r²SCAN relaxation (8 atoms, 486 k-points, 4 steps): 13 s on 4 vCPUs (AMD EPYC).", "r²SCAN relaxation (8 atoms, 1,008 k-points, 4 steps): 8 s on 16 vCPUs (AMD EPYC).", "r²SCAN single point with band energies (8 atoms, 600 k-points, bands at 189 k-points): 20 s on 4 vCPUs (AMD EPYC).", "Together these used 8.9 vCPU-minutes."]}}